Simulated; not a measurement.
{"formula": "Ca2RuPt3Ge4", "space_group": "P-4m2", "property": "optical response and colour of a metal", "method": {"name": "r²SCAN", "program": "dft", "known_error": "In our tests on 21 metals, its reflectance near 633 nm missed the measured one by 4 percentage points in the median, but by 19 to 28 in copper, TiN and AuAl₂, and in an earlier test by 38 in VN."}, "notes": ["The spectrum is that of independent particles, without local fields or spin–orbit coupling. The free electrons' damping isn't calculated, but taken as 0.1 eV. The transitions between bands are smeared by 0.1 eV, and their lifetimes, which would smooth peaks and dips, are left out.", "A reflectance is a flat surface's at normal incidence, and the colour is that of its mirror reflection in daylight. They and ε are means over polarisations. The film is free-standing and has that mean ε, and the sunlight is AM1.5G. The sphere is far smaller than the wavelength, and a value for a range is a mean over photon energy.", "The lowest plasmon is taken as the first energy at which ε₁ rises through zero with an ε₂ under 2, or under 5 if that zero is sharp. The strongest peak of energy loss can lie far higher. Over 8 eV ε₁ often grazes zero, so the plasmon can be many eV wide, and another zero could have counted. Its energy hasn't been tested against measurement."], "structure": {"cell": {"a": 4.215, "c": 10.36}, "sites": [["Ca", "2g", 0, 0.5, 0.2508], ["Ru", "1a", 0, 0, 0], ["Pt", "1b", 0.5, 0.5, 0], ["Pt", "2g", 0, 0.5, 0.632], ["Ge", "1c", 0.5, 0.5, 0.5], ["Ge", "1d", 0, 0, 0.5], ["Ge", "2g", 0, 0.5, 0.8728]], "relaxed_in": "r²SCAN", "starting_structure": "a calculated one from the Alexandria database"}, "values": {"unscreened_plasma_energy_of_free_electrons_eV": 4.05, "least_unscreened_plasma_energy_over_polarisations_eV": 2.77, "polarisation_of_plasmon_and_onset": "across c", "lowest_plasmon_eV": 14.77, "interband_onset_eV": null, "reflectance_percent": {"450 nm": 50, "550 nm": 59, "633 nm": 58, "650 nm": 58}, "permittivity_at_633_nm": {"ε1": -4.4, "ε2": 19}, "interband_ε2": {"0.5 eV": 36, "0.75 eV": 48, "1 eV": 33, "1.25 eV": 29, "1.5 eV": 29, "2 eV": 19, "3 eV": 8.7, "5 eV": 6.7}, "plasmonic_quality_−ε1/ε2_at_633_nm": 0.23, "colour_CIELAB": {"L*": 81, "a*": -3, "b*": 8, "C*": 8}, "sunlight_absorbed_by_an_opaque_piece_percent": 41, "daylight_through_a_10_nm_film_percent": 27, "width_of_hyperbolic_range_eV": 0.0, "absorption_of_a_small_sphere_in_water_um2_per_um3": {"400 to 700 nm": 22, "700 to 1350 nm": 5.0}, "mean_interband_ε2_from_800_to_2500_nm": 35}, "ground_state": {"method": "r²SCAN", "program": "dft", "energy_above_hull_meV_per_atom": 0, "magnetic_order": "none"}, "notes_on_the_results": {"notes": ["The free electrons' plasma energy is 4.05 eV (4.6 across c and 2.8 along c). The plasmon is given for light polarised across c, where the crystal conducts best. That polarisation's ε₁ first rises through zero at 3.44 eV, but with an ε₂ of 7.0 that is too damped to count as a plasmon. The lowest zero that is sharp, or has little loss, is the plasmon at 14.77 eV.", "Up to 8 eV, the mean ε₂ of the transitions between bands has a local peak of 49 at 0.7 eV. For light polarised across c, the ε₂ of the transitions between bands is already over 1 at 0.3 eV, the lowest energy that is looked at, so no onset is given. A clear window, in which it stays under 1 just above the plasmon, is looked for only where the plasmon lies under 5 eV.", "At 633 nm, depending on the polarisation, it reflects 57% across c and 59% along c, a contrast of 3 points by the unrounded values.", "The absorption of a small sphere of it in water has no strong, clear peak between 0.5 and 5 eV, but rises to 53 μm² per μm³ by 5 eV. The sphere's plasmon needs ε₁ near −3.5 and a small ε₂.", "From 0.34 eV to 1.52 eV, ε₁ is negative for one polarisation and positive for another, and that is the widest of several such stretches. But to count as hyperbolic it has to be larger in size than ε₂ in both, and no such range is 0.05 eV wide. Within that stretch it comes nearest at 0.55 eV, where ε is −28 + 48i across c and 25 + 45i along c."]}, "run_times": {"this_property": ["r²SCAN single point with independent-particle optics (10 atoms, 300 k-points, 75-point k-mesh for the optics, 160 bands, k·p interpolation between the k-points): 84 s on 4 vCPUs (AMD EPYC)."]}}